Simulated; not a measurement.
{"formula": "Sr2GeSbTe5", "space_group": "Cmc2_1", "property": "electric field gradients and quadrupole couplings", "method": {"name": "r²SCAN+rVV10", "program": "dft", "known_error": "In our tests on 74 crystals, 83 quadrupole couplings of various elements lay typically 10% from the measured ones, and within 25% four times in five, though small ones can be far off."}, "notes": ["The gradients are for atoms at rest. Vzz is the tensor's principal value of largest size. A coupling is the size of eQVzz/h, for the isotope's tabulated quadrupole moment Q (Stone, IAEA, INDC(NDS)-0833, 2021). A site's number counts its element's sites in the structure's order.", "Spin–orbit coupling is left out, which can move the gradients at and beside Sb and Te. In our tests it moved some heavy elements' by next to nothing, and Bi's in Bi₂Se₃ by over half."], "values": {"sites": {"Sr1": {"Vzz_1e21_V_per_m2": 2.46, "asymmetry": 0.66, "isotope": "87Sr", "quadrupole_coupling_size_MHz": 18.1, "highest_NQR_line_MHz": 2.91}, "Sr2": {"Vzz_1e21_V_per_m2": -3.03, "asymmetry": 0.61, "isotope": "87Sr", "quadrupole_coupling_size_MHz": 22.3, "highest_NQR_line_MHz": 3.6}, "Ge": {"Vzz_1e21_V_per_m2": -4.14, "asymmetry": 0.4, "isotope": "73Ge", "quadrupole_coupling_size_MHz": 19.6, "highest_NQR_line_MHz": 3.23}, "Sb": {"Vzz_1e21_V_per_m2": -7.25, "asymmetry": 0.32, "Vzz_axis": "towards a neighbouring Te", "isotope": "121Sb", "quadrupole_coupling_size_MHz": 95.2, "highest_NQR_line_MHz": 28.0}, "Te1": {"Vzz_1e21_V_per_m2": 43.6, "asymmetry": 0.37}, "Te2": {"Vzz_1e21_V_per_m2": -33.3, "asymmetry": 0.51}, "Te3": {"Vzz_1e21_V_per_m2": 24.9, "asymmetry": 0.36}, "Te4": {"Vzz_1e21_V_per_m2": 39.6, "asymmetry": 0.04}, "Te5": {"Vzz_1e21_V_per_m2": 44.7, "asymmetry": 0.12}}}, "structure": {"cell": {"a": 4.623, "b": 19.739, "c": 13.11}, "sites": [["Sr", "4a", 0, 0.1125, 0], ["Sr", "4a", 0, 0.1214, 0.3698], ["Ge", "4a", 0, 0.4368, 0.2383], ["Sb", "4a", 0, 0.2121, 0.6571], ["Te", "4a", 0, 0.0448, 0.6363], ["Te", "4a", 0, 0.2828, 0.0044], ["Te", "4a", 0, 0.3118, 0.3206], ["Te", "4a", 0, 0.3573, 0.6825], ["Te", "4a", 0, 0.4992, 0.9141]], "relaxed_in": "r²SCAN+rVV10", "starting_structure": "a calculated one from the Alexandria database"}, "ground_state": {"method": "r²SCAN+rVV10", "program": "dft", "energy_above_hull_meV_per_atom": 52, "magnetic_order": "none"}, "notes_on_the_results": {"notes": ["By Löwdin's projections, Sb's p orbital along the axis of Vzz holds 0.90 electrons, and the two across it 0.88 each on average. These counts move charge from anions to cations, so they compare only between sites with like neighbours, and to about 0.03 electron. In our tests an imbalance of under 0.2 electron followed the gradient poorly.", "At Sr1, Sr2, Ge, Te1, Te2, Te3, Te4 and Te5, a coarser mesh of k-points may change the gradient by up to a quarter, or by 0.04 × 10²¹ V/m² where it is small."]}, "run_times": {"this_property": ["r²SCAN+rVV10 single point with electric field gradients, 2 runs (18 atoms): 41 s (144 k-points) and 74 s (432 k-points) on 16 vCPUs (Intel Xeon).", "r²SCAN+rVV10 single point (18 atoms, 144 k-points): 37 s on 16 vCPUs (AMD EPYC).", "Together these used 41 vCPU-minutes."]}}